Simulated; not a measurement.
{"formula": "Cs2TlSb", "space_group": "Imm2", "property": "relaxed structure and formation energy", "method": {"name": "r²SCAN+rVV10", "program": "our DFT code"}, "notes": ["A learned potential took the relaxation's first steps, and DFT finished it. No distortion of lower symmetry was looked for, except any that an order of spins or orbitals brings, so the crystal may be unstable against one.", "The values with spin–orbit coupling rest on a further run, with no atom moved. All the others leave it out. In our tests on six compounds, our DFT code and VASP differed by 0.01 eV per atom on average in the coupling's effect on the formation energy.", "The hull is built from a list of measured and predicted phases of these elements, in the same method. Most of those were relaxed by a learned potential and then loosely by DFT, which in a few left the potential's cell as it was.", "Without spin–orbit coupling, which lowers free atoms of Tl, Pb, Bi and Po, the cohesive energy is too high.", "A label such as Cs1 counts that element's sites, in the structure's order.", "The formation energy is relative to bcc Cs, hcp Tl and rhombohedral Sb.", "Its two gaps alone don't show whether spin–orbit coupling has inverted the bands."], "caution": "Some of these results are doubtful; see the notes after them.", "values": {"formation_energy_eV_per_atom": -0.492, "energy_above_hull_meV_per_atom": 0, "cohesive_energy_eV_per_atom": 2.17, "band_gap_eV": 0.21, "gap_is_direct": false, "least_direct_gap_eV": 0.68, "density_g_per_cm3": 5.6, "volume_Å3_per_atom": 43.84, "magnetic_order": "none", "formation_energy_with_spin_orbit_eV_per_atom": -0.512, "band_gap_with_spin_orbit_eV": 0.11, "least_direct_gap_with_spin_orbit_eV": 0.44, "dimensions_of_bonding": 3, "is_polar": true, "nearest_neighbours_Å": {"Tl–Sb": 2.98, "Cs–Cs": 3.87}, "neighbours": {"Cs1": "6 Cs (2 at 3.87, 2 at 4.43 and 2 at 4.62 Å), 4 Sb (2 at 3.91 and 2 at 4.27 Å) and 4 Tl at 4.02 Å", "Cs2": "6 Cs (2 at 3.87, 2 at 4.43 and 2 at 4.62 Å), 4 Sb at 3.99 Å and 4 Tl (2 at 4.02 and 2 at 4.18 Å)", "Tl": "2 Sb at 2.98 Å (102° apart) and 8 Cs (6 at 4.02 and 2 at 4.18 Å)", "Sb": "2 Tl at 2.98 Å (102° apart) and 8 Cs (2 at 3.91, 4 at 3.99 and 2 at 4.27 Å)"}, "lowest_mixture_of_other_formulas": [{"formula": "Cs6TlSb3", "space_group": "P2_1/m", "share_of_atoms": 0.833, "formation_energy_eV_per_atom": -0.585, "structure_is_by_analogy": true}, {"formula": "Tl", "share_of_atoms": 0.167}], "energy_above_that_mixture_meV_per_atom": -5}, "structure": {"cell": {"a": 4.616, "b": 6.274, "c": 12.111}, "sites": [["Cs", "2a", 0, 0, 0], ["Cs", "2b", 0, 0.5, 0.1875], ["Tl", "2a", 0, 0, 0.4162], ["Sb", "2b", 0, 0.5, 0.7606]], "relaxed_in": "r²SCAN+rVV10", "before_relaxation": {"source": "a guess, made by putting other elements into another crystal's structure, and relaxing or resizing it with learned potentials", "space_group": "Imm2", "cell": {"a": 4.695, "b": 6.369, "c": 11.905}, "sites": [["Cs", "2a", 0, 0, 0], ["Cs", "2b", 0, 0.5, 0.1914], ["Tl", "2a", 0, 0, 0.4227], ["Sb", "2b", 0, 0.5, 0.7665]]}}, "notes_on_the_results": {"notes": ["With a gap as narrow as this crystal's, r²SCAN+rVV10 can put the wrong valley lowest, as it does in Ge.", "Learned potentials relaxed some other structures of this formula and put them higher, and DFT didn't calculate them, so one may still be lower. The nearest are in space groups P2_1/m and Fm-3m, and are estimated to lie about 20 and 265 meV per atom higher.", "The relaxed crystal is itself among the listed phases, one built by analogy with a form of Cs₂PbSb.", "No moments survive from a start with parallel spins.", "The band gap is indirect, from a point near k = (0.15, 0, 1) to a point near k = (0.41, 0, 0). The least direct gap lies at a point near k = (0.03, 0.54, 0). Here k is in the reciprocal axes of the conventional cell.", "In r²SCAN+rVV10, a gap as narrow as this crystal's is often half the real one, or less."], "on_the_method": {"known_error": "On compounds with a large volume per atom in our tests, it missed measured formation enthalpies by 0.06 eV per atom and volumes by 1.7% on average. Its competing phases and elements may have used any of our builds. Put on one zero, their energies agreed within 0.13 meV per atom in nine of ten, but about one magnetic run in fifty ended in another state."}}, "run_times": {"relaxation_and_ground_state": ["The learned potential PET-MAD, first guess at the structure, which DFT may not use (4 atoms): 11 s on 4 vCPUs (Intel Xeon).", "Our DFT code, r²SCAN+rVV10 single point, 4 runs (4 atoms): from 7 s (64 k-points, light settings) to 13 s (48 k-points, spin-polarised) on 4 vCPUs (Intel Xeon), summing to 39 s.", "Our DFT code, r²SCAN+rVV10 relaxation, 2 runs (4 atoms): 20 s (240 k-points, 2 steps) and 21 s (120 k-points, 7 steps) on 4 vCPUs (Intel Xeon).", "Our DFT code, r²SCAN+rVV10 single point with band energies, 3 runs (4 atoms, 128 k-points): from 13 s (bands at 15 k-points) to 36 s (bands at 138 k-points) on 4 vCPUs (Intel Xeon), summing to 63 s.", "Our DFT code, r²SCAN+rVV10+SOC single point with band energies (4 atoms, 64 k-points, bands at 13 k-points): 20 s on 4 vCPUs (Intel Xeon).", "Our DFT code, r²SCAN+rVV10+SOC single point with band energies (4 atoms, 64 k-points, with a search for the band edges over many further k-points): 7.0 min on 16 vCPUs (Intel Xeon).", "Together these used 2.1 vCPU-hours."]}}